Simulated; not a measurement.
{"formula": "CaRu2GeP", "space_group": "I4mm", "property": "surface energy and work function", "of": {"face": "(1 0 1)", "terminations": ["Ca, with Ru at 0.93 Å beneath it as cut", "Ru, with P at 0.39 Å beneath it as cut"]}, "method": {"name": "r²SCAN on a slab", "program": "dft", "known_error": "In our r²SCAN tests, work functions were 0.2 eV too low on average and up to 0.7 (37 faces of 16 crystals), and five elements' mean surface energies within 21% of measurement; compounds' are untested."}, "notes": ["The surface stress is rough: in our test on one face of a metal, it went from 0.8 to 1.9 N/m with the mesh and the thickness.", "The cut breaks 18.0 Ca–Ru (3.17 to 3.28 Å), 9.0 Ca–Ge (3.19 Å), 9.0 Ca–P (3.24 Å), 9.0 Ru–Ru (2.93 Å), 4.5 Ru–Ge (2.44 Å) and 4.5 Ru–P (2.31 Å) bonds per nm², for the two new faces together.", "The slab's two sides differ, so its energy and stress are their means, and any pair of numbers is in the order of the terminations.", "The slab is bare and stoichiometric. A learned potential (PET-OMat) chose its cut and starting positions, from which r²SCAN relaxed it, with its middle held. A reconstruction may have been missed, and no other thickness was tried."], "values": {"mean_surface_energy_J_per_m2": 1.87, "work_function_eV": [2.75, 4.64], "mean_tensile_surface_stress_averaged_over_directions_N_per_m": 0.9, "outer_atoms_move_out_from_slab_middle_A": [{"Ca": -0.19}, {"Ru": -0.15}]}, "structure": {"cell": {"a": 4.141, "c": 9.885}, "sites": [["Ca", "2a", 0, 0, 0], ["Ru", "4b", 0, 0.5, 0.2431], ["Ge", "2a", 0, 0, 0.3731], ["P", "2a", 0, 0, 0.6397]], "relaxed_in": "r²SCAN", "starting_structure": "a calculated one from the Open Quantum Materials Database", "slab": {"atoms": 20, "thickness_A": 15.3, "surface_cell": {"a": 4.14, "b": 5.74, "gamma": 111.1}}}, "ground_state": {"method": "r²SCAN", "program": "dft", "energy_above_hull_meV_per_atom": 0, "magnetic_order": "none"}, "notes_on_the_results": {"notes": ["Another cut of this face gives 1.75 J/m², as the mean of its two sides."]}, "run_times": {"this_property": ["The learned potential PET-OMat, first guess at the structure, which DFT may not use (5 atoms): 12 s on 4 vCPUs (AMD EPYC).", "The learned potential PET-OMat, screening and relaxations of candidate slabs, 3 runs (at most 112 atoms): from 43 s (1 face) to 1.9 min (12 faces) on 16 vCPUs, summing to 3.5 min.", "r²SCAN relaxation in a fixed cell, 5 runs (cell with vacuum): from 12 s (15 atoms, 81 k-points, 5 steps) to 62 s (30 atoms, 45 k-points, 5 steps) on 16 vCPUs, summing to 3.3 min.", "r²SCAN single point, 4 runs: from 19 s (5 atoms, 14×14×14 k-mesh) to 82 s (5 atoms, 2,548 k-points) on 4 vCPUs (AMD EPYC), summing to 3.5 min.", "r²SCAN single point, 5 runs: from 32 s (20 atoms, 196 k-points, cell with vacuum) to 1.9 min (30 atoms, 100 k-points, cell with vacuum) on 16 vCPUs, summing to 6.3 min.", "Together these used 3.7 vCPU-hours.", "These runs were for 5 cuts of its faces together."]}}